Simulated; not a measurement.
{"formula": "Sc3Fe2Ge3", "space_group": "Cmcm", "property": "magnetic ground state among collinear orders", "method": {"name": "r²SCAN", "program": "dft", "known_error": "On metals of V to Ni other than oxides and halides in our tests, it told rightly whether a magnet has a net moment or is an antiferromagnet in 82 of 96, made strong magnets' net moments 14% too large on average, and gave moments to 13 of 22 that have no magnetic order. Its competing phases and elements may have used any of our builds. Put on one zero, their energies agreed within 0.13 meV per atom in nine of ten, but about one magnetic run in fifty ended in another state."}, "notes": ["The moments are spins alone, and a site's is that within a sphere whose radius is about 0.4 of its atom's shortest bond.", "A label such as Sc1 counts that element's sites, in the structure's order.", "r²SCAN puts the magnetic metals Cr, Fe and Co too low in energy beside many of their compounds, so one that has been made can seem unstable, most of all where that element is among its competing phases.", "Plain r²SCAN's moments in the antiferromagnetic metals that we tested were about right where the measured ones are large, but 1 to 2 μB too high where those are about 2 μB or less. Plain r²SCAN also gives moments, small or large, to many metals that have no magnetic order."], "caution": "Some of these results are doubtful; see the notes after them.", "values": {"magnetic_order": "antiferromagnetic", "kind_of_order_is_decided_in_this_method": true, "net_moment_μB_per_formula_unit": 0.0, "site_moments_μB": {"Sc1": [0.25, -0.25], "Sc2": [0.1, -0.1], "Fe": [2.32, -2.32]}, "list_of_orders": [{"order": "the ground state's order (spins opposed in all of the Fe–Fe pairs at 3.10 Å, none at 4.38 Å and all at 5.05 Å)", "energy_meV_per_magnetic_atom": -59}, {"order": "spins opposed in all of the Fe–Fe pairs at 3.10 Å, all at 4.38 Å and all at 5.05 Å", "energy_meV_per_magnetic_atom": -46}, {"order": "spins opposed in all of the Fe–Fe pairs at 3.10 Å, none at 4.38 Å and none at 5.05 Å", "energy_meV_per_magnetic_atom": -12.0}, {"order": "parallel spins", "energy_meV_per_magnetic_atom": 0}]}, "structure": {"cell": {"a": 4.01, "b": 10.223, "c": 13.331}, "sites": [["Sc", "4c", 0, 0.1424, 0.25], ["Sc", "8f", 0, 0.4195, 0.1136], ["Fe", "8f", 0, 0.2797, 0.5856], ["Ge", "4c", 0, 0.8408, 0.25], ["Ge", "8f", 0, 0.112, 0.0432]], "relaxed_in": "r²SCAN", "starting_structure": "a calculated one from the Open Quantum Materials Database"}, "ground_state": {"method": "r²SCAN", "program": "dft", "energy_above_hull_meV_per_atom": 53}, "notes_on_the_results": {"notes": ["By their coarse meshes of k-points, the list's energies can be several meV off.", "Spins are opposed in all of the Fe–Fe pairs at 3.10 Å and in none at 4.01 Å. The spins form (001) layers 2.3 to 4.4 Å apart, two up and two down.", "This is the lowest state found from 20 collinear starts. The list's distances and energies, per Fe, are from rougher runs with fewer k-points, on one structure close to the final one. With the two compared states relaxed and with the full k-points, this state lies 26 meV per Fe below parallel spins. The list leaves out further states, from +1.9 up."]}}